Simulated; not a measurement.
{"formula": "CaMnAl4", "space_group": "Pmma", "property": "magnetocrystalline anisotropy and orbital moments", "method": {"name": "r²SCAN with spin–orbit coupling, in the projected form, by second variation, summed by tetrahedra", "program": "dft", "known_error": "On 20 ferromagnetic metals in our tests, given their measured structures and orders, it had the measured easy direction for 16 and the anisotropy constant within a factor of two for 10, but another order can reverse its sign. r²SCAN has no unique form for spins that can tilt. On 60 random magnets with small cells, in the DFT code but with smearing, older PAW data and coarser k-meshes, the spin–orbit part in its multicollinear form, which we trust less, differed from the projected form's by a median of 21%, and had the other sign for 6. In the projected form, second variation came within 10% of self-consistent runs for 56 of the 58 of those that had both."}, "notes": ["The anisotropy field is 2K/M, the magnetic hardness is √(K/μ₀M²), and the bound on the energy product is for a coercivity as large as that field.", "The anisotropy is for 0 K, and includes the dipolar energy. We haven't tested the orbital moments against measurements.", "An element's sites are numbered as they come in the structure.", "The remaining notes are on the crystal's structure and ground state.", "r²SCAN can give a metal moments that are too large, or that the real one lacks, and can choose the wrong order."], "caution": "Some of these results are doubtful; see the notes after them.", "values": {"anisotropy_constant_MJ_per_m3": 0.017, "anisotropy_energy_meV_per_magnetic_atom": 0.011, "easy_axis": "b", "hard_axis": "c", "direction_is_clear_of_the_k_point_error": true, "anisotropy_field_T": 0.16, "magnetic_hardness_parameter": 0.55, "bound_on_the_energy_product_kJ_per_m3": 14, "spin_magnetisation_T": 0.26, "orbital_moments_μB": {"spins along b": {"Mn": 0.021}, "spins along a": {"Mn": 0.02}}}, "structure": {"cell": {"a": 7.88, "b": 4.005, "c": 6.96}, "sites": [["Ca", "2e", 0.25, 0, 0.383], ["Mn", "2e", 0.25, 0, 0.8042], ["Al", "2a", 0, 0, 0], ["Al", "2f", 0.25, 0.5, 0.0432], ["Al", "4j", 0.0611, 0.5, 0.7007]], "relaxed_in": "r²SCAN", "starting_structure": "a calculated one from the Alexandria database"}, "ground_state": {"method": "r²SCAN", "program": "dft", "energy_above_hull_meV_per_atom": 71, "magnetic_order": "ferromagnetic"}, "notes_on_the_results": {"notes": ["Spin–orbit coupling is added to the collinear state by second variation. In r²SCAN the spin moments within atomic spheres are Mn 2.52, Al1 −0.04 μB.", "The easiest direction is b. Spins along a cost 0.0113 meV per magnetic atom more, and along c, the hardest, 0.0216. The barrier between the first two is K = 0.0165 MJ/m³, to within about 0.0061 from the k-points and how they are summed.", "In meV per magnetic atom, the energy along a less that along b is made of −0.0010 from spin–orbit coupling in second variation with smearing, +0.0016 from removing the smearing and +0.0107 from the dipolar fields between the atoms (without a sample's shape). Half the change in each element's spin–orbit energy is Ca −0.0017, Mn +0.0044, Al −0.0034. That splits what two elements cause together equally between them, and would add up to the first part if second order were exact. The shares leave out what removing the smearing adds, so they are at best a rough guide to which element causes the anisotropy.", "Orbital moments are means over a site's atoms, projected on orthogonalised (Löwdin) atomic orbitals, in second variation, and positive where parallel to the atom's spin.", "The elements' parts nearly cancel, so second variation may be far off a self-consistent result.", "The dipolar part is summed over the spin density of the run without spin–orbit coupling. It leaves out each atom's field on itself, taking an atom to be all the points that lie nearest to it. With touching spheres as the atoms, it would be +0.0135 meV per magnetic atom, in place of +0.0107.", "In its projected form, r²SCAN sees the spin density only along the direction that is being tested, so a tilt of the spins away from that direction has no exchange field.", "The finest k-mesh has 2,000 points. The directions' energies are summed on it by tetrahedra, which have no smearing but converge more slowly with the k-mesh. The density, the spin and orbital moments and the elements' shares have a Gaussian smearing of 0.1 eV. The PAW data and the cutoff, of 528 eV, are the defaults of the DFT code."]}, "run_times": {"this_property": ["r²SCAN single point (12 atoms, 250 k-points, spin-polarised): 32 s on 4 vCPUs (Intel Xeon).", "NumPy and SciPy, dipolar sum over the spin density: 9 s on 4 vCPUs (Intel Xeon).", "r²SCAN single point with force-theorem magnetic anisotropy, continued from the converged state (12 atoms, 250 k-points, 2,000-point k-mesh for the non-self-consistent bands, spin-polarised): 4.6 min on 4 vCPUs (Intel Xeon).", "Together these used 21 vCPU-minutes."]}}